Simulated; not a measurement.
{"formula": "BaAu2GaAl", "space_group": "P4/nmm", "property": "plasma frequency and Fermi velocity", "method": {"name": "r²SCAN", "program": "The DFT code and BoltzTraP2 26.3.1", "known_error": "In our tests on 28 metals, its plasma frequencies missed the measured ones by 13% in the median and were mostly too high, most of all in the magnets Fe and FeSn, at 1.7 and 2.6 times the measured."}, "notes": ["BoltzTraP2 interpolated the bands from 228 irreducible k-points. The sums over the Fermi surface are at 300 K, without spin–orbit coupling. The plasma frequency is Drude's, unscreened. All electrons are taken to have one mean free path λ, which isn't calculated. Correlations that make electrons heavier are left out."], "structure": {"origin_choice": 2, "cell": {"a": 4.701, "c": 10.321}, "sites": [["Ba", "2c", 0.25, 0.25, 0.2548], ["Au", "2a", 0.75, 0.25, 0], ["Au", "2c", 0.25, 0.25, 0.6309], ["Ga", "2b", 0.75, 0.25, 0.5], ["Al", "2c", 0.25, 0.25, 0.8856]], "relaxed_in": "r²SCAN", "starting_structure": "a calculated one from the Open Quantum Materials Database"}, "values": {"plasma_frequency_eV": 4.45, "rms_fermi_velocity_1e5_m_per_s": 5.61, "resistivity_times_mean_free_path_1e-16_ohm_m2": 15.3, "lowest_plasma_frequency_eV": 3.09, "highest_plasma_frequency_eV": 4.99, "resistivity_times_mean_free_path_along_best_axis_1e-16_ohm_m2": 12.0, "resistivity_times_mean_free_path_along_worst_axis_1e-16_ohm_m2": 35.3}, "ground_state": {"method": "r²SCAN", "program": "dft", "energy_above_hull_meV_per_atom": 54, "magnetic_order": "none"}, "notes_on_the_results": {"notes": ["The plasma frequency is 4.99 eV in the ab plane and 3.09 along c, with a root mean square of 4.45. On their own k-mesh, these sums have 0.55 states per eV and atom at the Fermi level.", "The resistivity times λ is 12.0 × 10⁻¹⁶ Ω m² in the ab plane and 35.3 along c, with a harmonic mean of 15.3."]}, "run_times": {"this_property": ["r²SCAN single point with band energies (10 atoms, 196 k-points, bands at 40 k-points): 20 s on 4 vCPUs (AMD EPYC).", "r²SCAN single point with band energies, 4 runs (10 atoms, 196 k-points): from 11 s (bands at 228 k-points) to 16 s (bands at 320 k-points) on 16 vCPUs (AMD EPYC), summing to 54 s.", "BoltzTraP2, band interpolation and Boltzmann transport, 3 runs (10 atoms): from 4 s (7 bands, 40 irreducible k-points) to 7 s (8 bands, 105 irreducible k-points) on 4 vCPUs (AMD EPYC), summing to 17 s.", "Together these used 17 vCPU-minutes."]}}